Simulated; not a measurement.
{"property": "capture of carriers at a defect's level", "host": "crystalline InGaZnO₄, with Ga and Zn ordered in rows", "formula": "InGaZnO4", "space_group": "P2/m", "defect": "Hf on a site of In next to an interstitial F", "symbol": "Hf_In–F_i", "level": "(+1/0)", "lies_on": "site 1 of In's 2 kinds (6 O at a mean 2.19 Å in the crystal)", "method": "Every value is calculated by DFT, and not measured, in our plane-wave PAW DFT code. Each is under its method's name: the screened hybrid HSE06; DD-r²SCAN, which is r²SCAN with a share of 1/ε∞ = 0.247 of unscreened exact exchange; the middle-range hybrid HISS; or plain r²SCAN, whose gap is too narrow. The cell has 168 sites, on r²SCAN's lattice, with one mean-value k-point and smooth cutoffs centred on 510 eV (HSE06 and HISS) and 570 eV (DD-r²SCAN and r²SCAN). Each charge's start came from a search of many sites, shapes and spins in r²SCAN and HSE06, on an earlier build. HSE06 relaxed those starts. To find two states that a downhill path joins, one charge's structure is then given the other charge and relaxed. Each method relaxed both states at those spins, and followed each along the line through the minima, with closed shells kept unpolarised. Lower electronic states were searched for at both minima's structures, and not at the other points. The points take a looser SCF tolerance than the default, which moved a test's energy by under 0.2 meV. Where the carrier leaves its orbital on the defect, the difference of the two curves is extended as a straight line. Levels have Kumagai and Oba's correction (Phys. Rev. B 89, 195205), and count from that method's own band edges. The ions beyond the cell are added, as a second vibration that a point charge displaces, to the relaxation energies, Huang–Rhys factors, light, barriers and cross-sections. Cross-sections follow Alkauskas, Yan and Van de Walle (Phys. Rev. B 90, 075202), on each method's anharmonic curves. All take HSE06's electron–phonon coupling with the bands within 26 meV of the edge, uncorrected for the cell's charge, and a point charge's Sommerfeld factor at HSE06's harmonic mean mass. That analysis is by our own code. There is no spin–orbit coupling, dispersion term, vibrational entropy or narrowing of the gap by vibrations.", "lab_check": {"result": "This kind missed most of the marks that were set before it was compared with measurements. Only its levels passed. The figures are HSE06's, mostly for Si, Ge and GaN, and no gate oxide or silicon nitride was checked.", "levels": "Passed in HSE06 and DD-r²SCAN, and missed in the other two. 55 of 57 were found, and missed by 0.13 eV on average (10% of the gap), and by up to 0.67. DD-r²SCAN's missed by 0.13, HISS's by 0.18 and r²SCAN's by 0.28. Differences within a host missed by 0.14 eV, which is 90% of their mean size, though those over 0.2 eV had the right sign in 93% of pairs. The only three in oxides (Ga₂O₃ and ZnO) were all about 0.4 eV too shallow (34 to 71% of their depth). HSE06's gaps of GaN and AlN are 8% too narrow, and the other hybrids' 5 to 16% too wide. Oxides' gaps may be further off.", "relaxation_energies": "Missed. 20 were too large by 0.17 eV on average (53% of the measured mean), as an offset and not a factor, and the other hybrids' were larger still. In GaN about 0.07 eV of that comes from how the measured ones are defined. Changes within a host were good to 28%, and those over 0.1 eV had the right sign in 96% of pairs. Ten phonon energies were 37% too low, largely as they leave out the ions beyond the cell.", "light": "Missed. All 16 energies were too low, by 0.45 eV on average (17%; DD-r²SCAN's missed by 12% and HISS's by 11%) and by up to 1.3 in ZnO, though changes over 0.2 eV within a host all had the right sign. Ten widths in GaN were within 11% on average, but their order was unreliable.", "cross_sections": "Missed badly. 30 of 44 got a value. The 16 that release under three times their relaxation energy were off by a median factor of 10, and by up to 10⁵. The other 14 were off by a median factor of about 6,000, and by up to 10¹⁰ or more, nearly all too low, as were all 7 at attractive centres.", "barriers": "Missed. The cross-sections' own had a value for only 11, which missed by 0.02 eV on average, or as much as their size. Of the 16 classical barriers on the curves, 8 were under 0.1 eV, and the rest were 0.12 to 2.3 eV. So a high barrier or a small cross-section here doesn't show that the real capture is slow."}, "known_error": "A random sample, of 69 levels of 25 defects, was repeated in HSE06 in a cell about twice as large, at one k-point. In gaps over 2 eV the levels moved by 0.3% of the gap on average, the relaxation energies by 1.5% of their mean and the barriers by 5% of theirs. In narrower gaps those were 1.3%, 7% and 27%, the last mostly in a few cases. Cross-sections typically moved under twofold, but at worst by over 10⁵ (in Ge). By the later, fuller set of those repeats, about one in nine distances between the minima, and one in seven Huang–Rhys factors, moved by 10% or more. Searching 26 crossings in all coordinates changed their barriers by about 20% of their mean, and lowered 5 by over 0.1 eV. In a small cell, VASP's HSE06 repeated 172 sums of the two relaxation energies to 0.3% of their mean in the wider gaps, and to 0.5% in the narrower. In one more it ended in another electronic state, and was 55% higher. A barrier that rests on an extended curve is rough. Searching 61 defects again, with three times the random moves, found a lower state at 7 of their 183 stable charges (4%).", "definitions": "Q is the mass-weighted distance along the straight line from the higher charge's minimum (x = 0) to the lower's (x = 1). A charge's relaxation energy is its energy at the other's structure above its own minimum. Its phonon energy is from the cell's curvature along Q about that minimum, and its Huang–Rhys factor counts the phonons in its relaxation. A barrier on the curves is the least classical energy at which the two states meet, with the carrier at its band's edge. Tunnelling or a crossing off the line can make a real activation energy far lower, and a repulsive centre's field adds to it. Marcus's is (released − λ)²/4λ, for the mean relaxation energy λ, where the two are within twofold. A capture is inverted if it releases more than the final charge's relaxation energy. Light's energies are vertical ones, between the level and that band's edge. They're given where they lie in the gap and both charges keep the carrier on the defect, and don't show that it glows. A width is at half height, for a Gaussian. It takes one vibration along the line for all those in the cell, and so is narrower than they would give wherever soft and stiff ones both take part. A cross-section is for direct capture by many phonons alone, into one final structure, and is the coefficient over √(3kT/m), with the density-of-states mass. It leaves out capture through excited or hydrogen-like states, other vibrations, Auger capture and light, so a real one can be far larger. The carrier is taken to be in its band, though many oxides trap holes by themselves. A host's atom between the sites, with an empty site beside it, has sometimes just swung aside by about 1 Å, with its bonds whole. A small v is a vacancy.", "notes_with_values_in_HSE06_unless_they_name_another_method": ["Some of these results are doubtful; see the notes after them."], "band_gap_eV": {"HSE06": 3.02, "DD-r²SCAN": 4.08, "HISS": 4.04, "r²SCAN": 1.79}, "level_above_valence_band_eV": {"HSE06": 0.4, "DD-r²SCAN": 0.96, "HISS": 1.02}, "distance_between_the_minima_u½Å": {"HSE06": 6.49, "DD-r²SCAN": 7.1, "HISS": 8.55}, "longest_move_of_an_atom_Å": {"HSE06": 0.53, "DD-r²SCAN": 0.6, "HISS": 0.89}, "part_of_each_relaxation_energy_from_ions_beyond_the_cell_eV": 0.26, "states": [{"charge": 1, "net_spin_μB": 1, "structure_in_HSE06": "One Hf lies 0.47 Å from a 6-fold site of In, with 7 O at 2.04 to 2.34 Å and 1 F at 2.16 Å. One F lies between the sites, with 1 Hf at 2.16 Å, 2 Zn at 2.19 to 2.69 Å, 6 O at 2.22 to 2.55 Å, 2 In at 2.27 to 2.76 Å and 1 Ga at 2.54 Å. Those two atoms are 2.16 Å apart. Of the host's other atoms, these have drawn together: In–O from 3.38 to 2.43 Å. Only an atom's twelve nearest neighbours are counted, and others may be as near as the last.", "relaxation_is_a_rough_one_from_an_extended_curve_in": "HSE06 and DD-r²SCAN", "relaxation_energy_eV": {"HSE06": 0.84, "DD-r²SCAN": 1.05, "HISS": 1.32}, "phonon_energy_meV": {"HSE06": 16, "DD-r²SCAN": 17, "HISS": 18}, "Huang_Rhys_factor": {"HSE06": 39.0, "DD-r²SCAN": 50.0, "HISS": 62.0}}, {"charge": 0, "net_spin_μB": 0, "structure_in_HSE06": "One Hf lies 0.53 Å from a 6-fold site of In, with 7 O at 2.12 to 2.31 Å and 1 F at 2.20 Å. One F lies between the sites, with 1 Hf at 2.20 Å, 6 O at 2.27 to 2.54 Å, 2 Zn at 2.27 to 2.28 Å, 1 Ga at 2.31 Å and 2 In at 2.56 to 2.57 Å. Those two atoms are 2.20 Å apart. Only an atom's twelve nearest neighbours are counted, and others may be as near as the last.", "relaxation_energy_eV": {"HSE06": 1.89, "DD-r²SCAN": 2.09, "HISS": 2.44}, "phonon_energy_meV": {"HSE06": 23, "DD-r²SCAN": 23, "HISS": 29}, "Huang_Rhys_factor": {"HSE06": 76.0, "DD-r²SCAN": 83.0, "HISS": 80.0}}], "electron_capture": {"reaction": "Hf_In–F_i(+1) + e⁻ → Hf_In–F_i(0)", "centre": "attractive", "energy_released_eV": {"HSE06": 2.62, "DD-r²SCAN": 3.13, "HISS": 3.02}, "barrier_on_the_curves_eV": {"HSE06": 0.08, "HISS": 0.08}, "Marcus's_barrier_eV": {"DD-r²SCAN": 0.38, "HISS": 0.17}, "emitted_light_eV": {"HSE06": 0.73, "DD-r²SCAN": 1.03, "HISS": 0.58}, "its_width_at_0_K_eV": {"HSE06": 0.5, "DD-r²SCAN": 0.49, "HISS": 0.44}, "doubts_on_the_cross_section": "In HSE06 the curves cross close to the minimum at which the coupling was taken, where a coupling that is linear in the move vanishes, so the cross-section may be off tenfold or more, mostly by being too small. An attractive centre often captures much faster through its hydrogen-like states.", "direct_multiphonon_cross_section_at_300_K_cm²": {"HSE06": 3.3e-17, "DD-r²SCAN": 2.4e-18}, "its_range_among_the_hybrids_in_decades": 1.1, "in_HSE06": {"coupling_eV_per_u½Å": 0.0072, "coupling_taken_at": "Hf_In–F_i(+1)", "Sommerfeld_factor_at_300_K": 6.9, "coefficient_at_300_K_cm³_per_s": 7.7e-10, "cross_section_cm²": {"150 K": 1.8e-17, "450 K": 4.2e-17}, "its_activation_energy_near_300_K_eV": 0.02}}, "hole_capture": {"reaction": "Hf_In–F_i(0) + h⁺ → Hf_In–F_i(+1)", "centre": "neutral", "energy_released_eV": {"HSE06": 0.4, "DD-r²SCAN": 0.96, "HISS": 1.02}, "barrier_rests_on_an_extended_curve_in": "HSE06 and DD-r²SCAN", "barrier_on_the_curves_eV": {"DD-r²SCAN": 0.0, "HISS": 0.05}, "Marcus's_barrier_eV": {"DD-r²SCAN": 0.06, "HISS": 0.1}, "absorbed_light_that_frees_the_carrier_eV": {"HSE06": 2.29, "DD-r²SCAN": 3.05, "HISS": 3.46}, "direct_multiphonon_cross_section_at_300_K_cm²": {"HSE06": 2.5e-16, "DD-r²SCAN": 8.9e-15}, "its_range_among_the_hybrids_in_decades": 1.6, "in_HSE06": {"coupling_eV_per_u½Å": 0.0064, "coupling_taken_at": "Hf_In–F_i(+1)", "Sommerfeld_factor_at_300_K": 1.0, "coefficient_at_300_K_cm³_per_s": 2e-09, "cross_section_cm²": {"150 K": 6.1e-17, "450 K": 4.6e-16}, "its_activation_energy_near_300_K_eV": 0.05}}, "agreement_between_methods": {"the_level_lies": {"in the gap's lower half": "HSE06, DD-r²SCAN and HISS"}, "the_lower_barrier_on_the_curves_is": {"neither, within 0.05 eV or both too high": "HSE06 and HISS", "the hole's": "DD-r²SCAN"}, "the_electron's_capture_is": {"inverted": "HSE06, DD-r²SCAN and HISS"}, "the_hole's_capture_is": {"not inverted": "HSE06, DD-r²SCAN and HISS"}, "range_of_λ_among_the_hybrids_as_percent_of_its_mean": 32}, "atoms_in_HSE06": {"orbital_that_takes_the_carrier": "By Löwdin's projections at x = 0.4 and one k-point, which can make like atoms differ, it has 43% on O1 (mostly p) and 33% on O5 (mostly p), and 1% on the half of the atoms that is furthest from the defect.", "bonds_and_near_distances_that_change_most_Å_from_+1_to_0": ["In2–O11 2.426 → 3.212", "Ga2–O11 2.868 → 2.224", "In1–O1 2.709 → 2.208", "O1–O5 2.22 → 2.62", "Zn1–O1 2.358 → 2.037", "In1–F1 2.271 → 2.563", "In2–O10 2.483 → 2.273"], "columns": "atom | place at x = 0, in Å from the defect's middle | move to x = 1, in Å | moments at x = 0 and 1, in μB | Bader charges likewise", "nearest_atoms": ["Hf1 | -0.90 -0.27 0.53 | 0.08 -0.03 -0.05 | -0.01 0.00 | 2.78 2.78", "F1 | 0.90 0.27 -0.53 | -0.13 0.34 -0.21 | 0.03 0.00 | -0.79 -0.82", "O1 | 0.43 -1.78 0.17 | 0.43 0.26 -0.16 | 0.52 0.00 | -0.98 -1.31", "O2 | -0.94 1.77 -0.01 | -0.09 -0.01 0.03 | 0.00 0.00 | -1.32 -1.31", "O3 | -2.65 -1.32 -0.10 | 0.03 -0.01 0.01 | 0.00 0.00 | -1.35 -1.36", "Zn1 | 0.75 -1.25 -2.10 | 0.07 -0.03 0.10 | 0.02 0.00 | 1.39 1.39", "O4 | -2.43 0.56 1.86 | 0.02 -0.03 0.01 | 0.00 0.00 | -1.34 -1.34", "O5 | -0.95 -2.05 1.89 | 0.04 -0.04 -0.01 | 0.36 0.00 | -1.12 -1.34", "In1 | 2.48 -0.23 1.01 | -0.03 -0.08 -0.07 | 0.00 0.00 | 2.00 2.00", "O6 | 2.63 1.76 -0.08 | 0.02 -0.04 0.02 | 0.00 0.00 | -1.31 -1.31", "O7 | 0.71 0.58 1.99 | -0.01 0.00 -0.04 | 0.00 0.00 | -1.34 -1.35", "O8 | -1.02 -0.36 -1.81 | -0.01 -0.06 -0.01 | 0.00 0.00 | -1.34 -1.35", "O9 | 2.52 -0.29 -2.31 | 0.04 0.00 0.02 | 0.00 0.00 | -1.32 -1.33", "Ga1 | 2.48 1.60 -2.01 | -0.02 0.00 0.03 | 0.00 0.00 | 2.00 2.01", "In2 | 0.85 -3.34 1.43 | -0.06 0.08 -0.32 | 0.00 0.00 | 1.99 1.98", "O10 | -0.94 -4.22 -0.06 | 0.03 0.05 -0.04 | 0.00 0.00 | -1.33 -1.34", "O11 | 0.84 -3.16 3.84 | -0.03 0.03 0.47 | 0.00 0.00 | -1.34 -1.34", "Ga2 | 0.81 -3.15 6.71 | 0.00 0.01 -0.17 | 0.00 0.00 | 1.96 1.99"]}, "curves_in_HSE06": {"columns": "x | Q in u½Å | the cell's energy in eV above its own minimum, of Hf_In–F_i(+1) | of Hf_In–F_i(0). Brackets mark a point that the curve leaves out, as one charge's electrons are changing their state there or before it, and a dash one that wasn't obtained.", "points": ["-0.84 | -5.44 | 2.696 | (6.544)", "-0.69 | -4.48 | 1.476 | 5.098", "-0.51 | -3.33 | 0.639 | 3.833", "-0.39 | -2.52 | 0.310 | 3.136", "0.00 | 0.00 | 0.000 | 1.631", "0.20 | 1.30 | 0.041 | 1.095", "0.40 | 2.59 | 0.134 | 0.662", "0.60 | 3.89 | 0.251 | 0.322", "0.80 | 5.19 | 0.377 | 0.090", "1.00 | 6.49 | (0.475) | 0.000", "1.26 | 8.16 | (0.689) | 0.199", "1.43 | 9.30 | (1.123) | 0.645", "1.61 | 10.43 | (1.916) | 1.452", "1.77 | 11.48 | – | 2.664"]}, "host_crystal": {"primitive_cell_Å": ["6.6346 0.0248 0.0275", "-1.6479 2.8543 0.0000", "1.6985 0.9806 8.6074"], "supercell_matrix": [[-2, -3, 1], [0, 3, -1], [-1, -3, -1]], "nearest_image_Å": 13.2, "means_over_directions_in_r²SCAN": {"optical_permittivity": 4.05, "static_permittivity": 11.9, "mean_longitudinal_optical_phonon_meV": 70}, "masses_of_one_band_and_valley_in_HSE06": {"electron": {"density_of_states": 0.25, "harmonic_mean": 0.25}, "hole": {"density_of_states": 2.1, "harmonic_mean": 1.7}}}, "notes_on_the_results": {"notes_with_values_in_HSE06_unless_they_name_another_method": ["This Hf_In–F_i(+1) lies 0.41 eV above the lowest that was found at that charge, and so is metastable. The level between the two charges' lowest states is at 0.80 eV from the valence band's edge.", "In DD-r²SCAN and HISS an atom moves by over 0.6 Å, so one straight vibration describes the change only roughly.", "In HISS an atom ended over 0.25 Å from its start, so the values are for another structure than HSE06's.", "In r²SCAN a carrier spread over the cell on relaxing, so there are no values."]}, "run_times": ["HSE06 relaxation and search for lower electronic states in our DFT code, 4 runs (169 atoms): 25 to 47 s each on one H100.", "HSE06 in our DFT code: both charges' relaxations, the points of both curves, and the searches for lower electronic states (169 atoms): 246 s on one H100.", "HSE06 relaxation of the perfect supercell, and band edges in the primitive cell, in our DFT code (168 atoms): 20 s on one H200.", "HSE06 electron–phonon couplings with the band edges in our DFT code (169 atoms): 170 s on one H100.", "DD-r²SCAN in our DFT code: both charges' relaxations, the points of both curves, and the searches for lower electronic states (169 atoms): 509 s on one H100.", "DD-r²SCAN relaxation of the perfect supercell, and band edges in the primitive cell, in our DFT code (168 atoms): 20 s on one H200.", "HISS in our DFT code: both charges' relaxations, the points of both curves, and the searches for lower electronic states (169 atoms): 407 s on one H100.", "HISS relaxation of the perfect supercell, and band edges in the primitive cell, in our DFT code (168 atoms): 41 s on one H200.", "r²SCAN in our DFT code: both charges' relaxations, the points of both curves, and the searches for lower electronic states (169 atoms): 1,142 s on 32 vCPUs (AMD EPYC 9755).", "r²SCAN relaxation of the perfect supercell, and band edges in the primitive cell, in our DFT code (168 atoms): 36 s on 32 vCPUs (AMD EPYC)."]}